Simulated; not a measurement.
{"formula": "Cs2PtVS4", "space_group": "Fddd", "property": "effective masses", "method": {"name": "r²SCAN+rVV10 without spin–orbit coupling or phonons, as the bare bands' conductivity masses, averaged over each edge's carriers at 300 K", "program": "The DFT code and BoltzTraP2 26.3.1", "known_error": "Our tests don't cover masses that fail their checks, or that are from a gap under 0.1 eV."}, "notes": ["Values are capped at 50 mₑ. A heavier mass is only rough, and the interpolation's noise can make it far too light.", "The remaining notes are on the crystal's structure and ground state.", "r²SCAN+rVV10 can choose the wrong magnetic order, or give one to a crystal that really has none."], "caution": "Some of these results are doubtful; see the notes after them.", "structure": {"origin_choice": 2, "cell": {"a": 5.573, "b": 14.037, "c": 23.251}, "sites": [["Cs", "16g", 0.125, 0.125, 0.3007], ["Pt", "8a", 0.125, 0.125, 0.125], ["V", "8b", 0.125, 0.125, 0.625], ["S", "32h", 0.1003, 0.2796, 0.8235]], "relaxed_in": "r²SCAN+rVV10", "starting_structure": "a calculated one from the Alexandria database"}, "values": {"electron_mass_mₑ": null, "hole_mass_mₑ": null}, "ground_state": {"method": "r²SCAN+rVV10", "program": "dft", "energy_above_hull_meV_per_atom": 101, "magnetic_order": "antiferromagnetic"}, "notes_on_the_results": {"notes": ["Carrier masses, by BoltzTraP2 on the DFT code's bands in r²SCAN+rVV10 without spin–orbit coupling, whose gap is 0.07 eV. They are averaged over the carriers in all of a band edge's valleys at 300 K, with one relaxation time. Below, k is in the reciprocal axes of the conventional cell. The figures in these notes are only a guide, and aren't given as values.", "Electrons, whose edge lies at the zone-boundary point k = (0, 0, 1): 1.46 mₑ along a, 2.90 along b and 50 along c, with a harmonic mean of 2.86. Their density-of-states mass, with all bands and valleys, is 2.68 mₑ. At the edge's own wavevector, the next band of its spin lies 1.18 eV higher. Among the states within 0.1 eV of the edge, that vertical distance falls to about 1.03 eV.", "Holes, whose edge lies at a point near k = (0.57, 0, 0): 1.91 mₑ along a, 9.41 along b and 41.8 along c, with a harmonic mean of 4.59. Their density-of-states mass, with all bands and valleys, is 8.25 mₑ. At the edge's own wavevector, the next band of its spin lies 0.10 eV lower. Among the states within 0.1 eV of the edge, that vertical distance falls to zero.", "With a gap under 0.1 eV the masses are unsure, since a slight error in the levels could close it, or change a light mass greatly.", "The remaining notes are on the crystal's structure and ground state.", "In r²SCAN+rVV10, a gap as narrow as this crystal's is often half the real one, or less."]}, "run_times": {"this_property": ["r²SCAN+rVV10 single point with band energies, 5 runs (16 atoms, 225 k-points, spin-polarised): from 47 s (bands at 48 k-points) to 2.8 min (bands at 320 k-points) on 16 vCPUs, summing to 8.2 min.", "BoltzTraP2, band interpolation and Boltzmann transport (16 atoms, 10 bands, 256 irreducible k-points): 4 s on 4 vCPUs (Intel Xeon).", "Together these used 2.2 vCPU-hours."]}}